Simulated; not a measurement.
{"subject": "Diffusion of one Mo adatom on Mo(110) with Pb in a quarter of its top layer", "series": ["Adatoms on Mo(110) with Pb in a quarter of its top layer, in which the adatom changes", "Mo adatoms on Mo(110), with a solute in a quarter of its top layer, in which the solute changes"], "substrate": "The cell has Mo₆₀Pb₄ and one adatom, in 10.89 × 10.89 Å at 109°, and is 22.2 Å high. It was cut from the bcc crystal (a = 3.143 Å in r²SCAN+rVV10), with close-packed rows along x, and its lowest 32 atoms are held. The added element's arrangement is a chosen model, p(2×2), and wasn't compared with others, such as mixed, clustered or misfitted ones. The clean slab was relaxed in each semilocal method, also from one random shake, which found nothing lower by over 0.02 eV. No other reconstruction was tried, whatever the real face does.", "method": {"r²SCAN+rVV10": "Plane-wave PAW in the DFT code, with a cutoff of 450 eV (the middle of a smooth one), 3 × 3 k-points centred on Γ, Gaussian smearing of 0.15 eV extrapolated to zero, and a dipole correction. Spin is collinear, with a free moment. Each site and saddle is converged to 0.03 eV/Å on DFT's own forces, and each saddle's DFT curvature along its path is negative or nearly zero, unless a doubt says otherwise. Forces had an SCF tolerance of 1e-6 eV an atom, which is looser than the default. Each energy had the default, and the program's search for lower electronic states.", "PBEsol": "Converged in the same way at its own lattice constant (-0.4%), with a cutoff of 420 eV. Its points began at r²SCAN+rVV10's, and it had no search of its own for other sites or paths.", "RPBE": "Converged in the same way at its own lattice constant (+1.0%), with a cutoff of 420 eV. Its points began at r²SCAN+rVV10's, and it had no search of its own for other sites or paths.", "search": "The learned potential PET-MAD-S v1.6.0, corrected to this case's 36 r²SCAN+rVV10 points, proposed the structures. From 14 unlike places it found 2 sites and traced 4 paths between sites, and 2 exchanges with one surface atom, of which DFT followed the lowest if it came within about 0.6 eV of the hops. Every energy here is DFT's, but which sites a saddle joins, and the stability of each point in other directions, rest on that corrected potential.", "left_out": "The energies have no zero-point or thermal part, and no spin–orbit coupling. The cell is neutral, and the surface has no defects but those named."}, "known_errors": ["No measurement on a strained, capped, alloyed or partly covered metal was compared. Against 87 measured barriers on flat faces, mostly of metals, r²SCAN+rVV10's median error is 26% (0.08 eV), more often too high than too low, which misses our mark of 20%. Between cases that share an adatom or a substrate and differ by over 0.1 eV, it has the right order in 169 of 186 pairs, with a mean error of 47% of the mean difference. The measurements have errors too, and those of different laboratories sometimes differ severalfold. On the 67 that all three have, the median errors are 25% in r²SCAN+rVV10, 26% in PBEsol and 19% in RPBE.", "Against 26 measured adsorption energies of metal atoms, nearly all on metals, r²SCAN+rVV10's median error is 26% (0.53 eV; always guessing the measured median gives 15%), and it binds too strongly in 21. That misses our mark of 10%.", "A harder search from other starts, begun on another potential, was made for 24 random cases of this sort. It changed none of 31 barriers by over 0.03 eV, and 2 more had a value in only one of the searches. Rearranged structures are only met by chance, and it met one over 0.1 eV below the usual search's lowest in 1 of those cases. In one its lowest site was 1.6 eV (20%) higher.", "In 15 random cases on flat metals, two more layers with a finer k-mesh and more vacuum changed barriers by a mean of 0.01 eV (2% of their mean size) and at most 0.03 eV, and adsorption energies by a mean of 0.04 eV (1% or less of their mean size) and at most 0.14 eV. In 1 case the larger cell gave no barrier. In one more the two cells' lowest sites were unlike structures, 2.8 eV apart.", "In 11 random cases on flat metals, a wider cell changed barriers by a mean of 0.01 eV (3% of their mean size) and at most 0.07 eV, and adsorption energies by a mean of 0.04 eV (1% of their mean size) and at most 0.11 eV. In one more the two cells' lowest sites were unlike structures, 1.1 eV apart."], "meanings": "An adsorption energy is from the clean slab and the free atom, and is negative where the atom binds. A barrier for hopping is the highest saddle on the lowest route that was found from the adatom's lowest site to a copy of it, less that site's energy. A structure counts as rearranged, and not as a site, if an atom of the slab has left its place, or if the adatom lies over 2 Å below where it would touch the slab from above (by covalent radii). In an exchange the adatom takes a surface atom's place, and that atom becomes the adatom. Its barrier also counts from the lowest site.", "doubts": ["Some of these results are doubtful; see the notes after them."], "energies_eV": {"barrier for hopping, in the easiest direction": {"r²SCAN+rVV10": 1.482, "PBEsol": 1.539, "RPBE": 1.401}, "barrier for exchange with a surface atom": {"r²SCAN+rVV10": 1.638, "PBEsol": 1.68, "RPBE": 1.417}, "adsorption energy": {"r²SCAN+rVV10": -4.009, "PBEsol": -5.158, "RPBE": -3.952}, "energy after an exchange, from the adatom's lowest site": {"r²SCAN+rVV10": -1.978}, "adsorption energy in the rearranged structure": {"r²SCAN+rVV10": -6.146}}, "agreement_between_methods": ["The barrier for hopping spans 0.138 eV among these 3 methods, or 9% of their mean size.", "The adsorption energy spans 1.206 eV among these 3 methods, or 28% of their mean size.", "Of the easiest hop and exchange, the easiest hop is lower in r²SCAN+rVV10 and PBEsol, while the two lie within 0.02 eV in RPBE.", "They agree on the sign of each energy that more than one of them gives."], "rates_per_second": {"about": "At 25, 100, 250 and 400 °C, for crossing one copy of that saddle from the site that its barrier counts from, by transition-state theory with no tunnelling or recrossing. Every method takes r²SCAN+rVV10's prefactors, which treat the adatom alone, on a held slab, as a quantum harmonic oscillator. The prefactors haven't been checked against measurements, and an error of 0.1 eV in a barrier changes a rate 49-fold at 25 °C and 5.6-fold at 400 °C.", "hopping, in the easiest direction": {"prefactor": "5.9e12, 5.9e12, 5.8e12, 5.8e12 (from vibrations of 3.0, 3.3 and 6.9 THz at the site, and 2.3 and 5.1 THz across the saddle)", "r²SCAN+rVV10": "5.3e-13, 5.6e-8, 3.1e-2, 4.6e1", "PBEsol": "5.7e-14, 9.6e-9, 8.6e-3, 1.7e1", "RPBE": "1.2e-11, 7.0e-7, 1.8e-1, 1.9e2", "fastest_over_slowest": "2.2e2, 73, 21, 11"}, "exchange with a surface atom": {"prefactor": "5.9e12, 5.9e12, 5.8e12, 5.8e12 (assumed to be that for hopping in the easiest direction, so these rates may be tenfold off or more)", "r²SCAN+rVV10": "1.2e-15, 4.4e-10, 9.6e-4, 3.1e0", "PBEsol": "2.4e-16, 1.2e-10, 3.8e-4, 1.5e0", "RPBE": "6.6e-12, 4.3e-7, 1.3e-1, 1.4e2", "fastest_over_slowest": "2.8e4, 3.6e3, 3.4e2, 93"}}, "routes_in_r²SCAN+rVV10": {"barrier for hopping, in the easiest direction": "Routes of this height span the whole plane. On the corrected potential one of them has 2 moves, of 2.1 and 3.3 Å, and advances by (-1.8, 5.1) Å.", "barrier for exchange with a surface atom": "On the corrected potential the Pb atom that is pushed out ends 4.9 Å from where the adatom was."}, "sites_and_saddles_in_r²SCAN+rVV10": {"lowest site": {"place": "0.2 Å from a threefold site", "nearest_neighbours_A": "2 Mo at 2.43, 1 Mo at 2.54", "height_over_the_clean_slab's_outermost_atom_A": 1.0, "most_displaced_atom_of_the_slab": "Pb, by 0.24 Å", "adatom's_Bader_charge_e": -0.05, "adatom's_Hirshfeld_moment_muB": 0.0, "change_in_the_work_function_eV": -0.4, "atoms_around_the_adatom_A": "Mo 0.00 0.00 0.00; Mo 1.33 0.98 -1.78; Mo -0.48 -1.58 -1.77; Mo -1.47 1.04 -1.78; Pb 2.29 -1.62 -0.77; Pb 0.45 3.59 -1.00; Pb -3.24 -1.62 -1.00; Mo 0.44 -0.31 -3.94"}, "saddle of the hop": {"energy_over_the_lowest_site_eV": 1.482, "place": "the site atop an atom", "nearest_neighbours_A": "1 Mo at 2.17", "height_over_the_clean_slab's_outermost_atom_A": 1.21, "most_displaced_atom_of_the_slab": "Pb, by 0.31 Å", "adatom's_Bader_charge_e": 0.18, "adatom's_Hirshfeld_moment_muB": 1.79, "cell's_moment_muB": 1.35, "change_in_the_work_function_eV": -0.23, "adatom's_rough_share_of_the_motion_along_the_path": 0.89, "atoms_around_the_adatom_A": "Mo 0.00 0.00 0.00; Mo 0.00 0.00 -2.17; Pb -2.80 -0.03 -0.92; Pb 2.81 0.03 -0.92; Mo -0.90 2.57 -1.99; Mo 0.91 -2.57 -1.99; Mo -1.80 -2.55 -2.05; Mo 1.80 2.55 -2.05"}, "saddle of the exchange": {"energy_over_the_lowest_site_eV": 1.638, "nearest_neighbours_A": "2 Mo at 2.33", "height_over_the_clean_slab's_outermost_atom_A": 0.85, "most_displaced_atom_of_the_slab": "Pb, by 1.88 Å, with its neighbours 2 Mo at 2.81, 1 Mo at 2.87 Å", "adatom's_Bader_charge_e": 0.08, "adatom's_Hirshfeld_moment_muB": 0.65, "cell's_moment_muB": 0.49, "change_in_the_work_function_eV": -0.03, "adatom's_rough_share_of_the_motion_along_the_path": 0.52, "atoms_around_the_adatom_A": "Mo 0.00 0.00 0.00; Mo -1.41 -0.87 -1.64; Mo 0.35 1.62 -1.64; Pb 2.31 -1.64 0.46; Mo -2.40 1.70 -1.61; Mo -0.58 -3.40 -1.63; Mo 3.01 1.68 -1.63; Mo -0.56 0.40 -3.83"}, "end of the exchange": {"energy_over_the_lowest_site_eV": -1.978, "nearest_neighbours_A": "2 Mo at 2.64, 4 Mo at 2.71, 2 Mo at 3.10, 1 Pb at 3.13, 2 Mo at 3.16", "height_over_the_clean_slab's_outermost_atom_A": -0.73, "most_displaced_atom_of_the_slab": "Pb, by 2.65 Å, with its neighbours 2 Mo at 2.86, 1 Mo at 3.13, 1 Mo at 3.23 Å", "place": "in the place of the atom that it pushed out", "adatom's_Bader_charge_e": 0.03, "adatom's_Hirshfeld_moment_muB": 0.0, "change_in_the_work_function_eV": 0.08, "atoms_around_the_adatom_A": "Mo 0.00 0.00 0.00; Mo -2.64 -0.03 -0.09; Mo -0.85 2.50 -0.09; Mo 0.80 -2.58 -0.07; Mo 2.70 0.11 -0.07; Mo -0.92 -1.28 -2.20; Mo 0.90 1.29 -2.20; Mo 1.78 -1.26 -2.19; Mo -1.79 1.27 -2.19; Pb 1.76 -1.24 2.27; Mo -1.83 -2.58 -0.06; Mo 1.83 2.58 -0.06"}, "other site 1": {"energy_over_the_lowest_site_eV": 0.473, "nearest_neighbours_A": "1 Mo at 2.37, 2 Mo at 2.51, 1 Pb at 2.75", "height_over_the_clean_slab's_outermost_atom_A": 0.97, "most_displaced_atom_of_the_slab": "Pb, by 1.02 Å, with its neighbours 1 Mo at 2.75, 1 Mo at 2.86, 2 Mo at 2.87, 2 Mo at 3.05 Å", "adatom's_Bader_charge_e": -0.05, "adatom's_Hirshfeld_moment_muB": 0.0, "change_in_the_work_function_eV": -0.29, "atoms_around_the_adatom_A": "Mo 0.00 0.00 0.00; Mo 0.88 1.25 -1.81; Mo 1.08 -1.55 -1.66; Mo -1.82 0.50 -1.66; Pb -1.58 -2.23 -0.32; Mo -0.20 -0.28 -3.92; Mo 3.51 1.12 -1.78; Mo -0.12 3.68 -1.78"}, "rearranged structure": {"energy_over_the_lowest_site_eV": -2.137, "nearest_neighbours_A": "1 Mo at 2.62, 1 Mo at 2.63, 1 Mo at 2.64, 1 Mo at 2.66, 1 Mo at 2.68, 1 Pb at 2.90, 1 Mo at 3.02, 1 Mo at 3.11, 1 Mo at 3.13", "height_over_the_clean_slab's_outermost_atom_A": -0.81, "most_displaced_atom_of_the_slab": "Mo, by 2.76 Å, with its neighbours 1 Mo at 2.62, 1 Mo at 2.64, 1 Mo at 2.67, 1 Mo at 2.68, 1 Mo at 2.69, 1 Pb at 2.85, 1 Pb at 2.88, 1 Mo at 3.04, 1 Mo at 3.11 Å", "adatom's_Bader_charge_e": -0.01, "adatom's_Hirshfeld_moment_muB": 0.0, "change_in_the_work_function_eV": 0.08, "atoms_around_the_adatom_A": "Mo 0.00 0.00 0.00; Mo -0.84 -1.29 -2.12; Mo -2.63 -0.03 0.07; Mo -0.78 2.52 -0.02; Mo 1.03 1.25 -2.11; Mo 0.96 -2.51 -0.01; Pb 2.79 -0.02 0.79; Mo -1.71 1.27 -2.14; Mo 1.88 -1.30 -2.11; Mo -1.78 -2.57 0.01; Mo 1.92 2.61 -0.03"}}, "clean_surface": {"work_function_eV": {"r²SCAN+rVV10": 4.33, "PBEsol": 4.31, "RPBE": 4.03}}, "free_atom": {"moment_muB": {"r²SCAN+rVV10": 6.0, "PBEsol": 6.0, "RPBE": 6.0}}, "notes_on_the_results": {"doubts": ["The search met a structure in which the atom has gone beneath the surface, or displaced or reacted with its atoms, and which is 2.14 eV lower in r²SCAN+rVV10. So any barriers are those of a metastable adatom, and the barrier to that structure, which wasn't calculated, may be lower."]}, "run_times": ["r²SCAN+rVV10 relaxation of a bulk metal in the DFT code (1 atoms): 9 s on 8 vCPUs (AMD EPYC).", "r²SCAN+rVV10 relaxation of a clean slab (64 atoms): 593 s on 16 vCPUs (AMD EPYC).", "search for sites and paths on the learned potential PET-MAD-S v1.6.0 (65 atoms): 425 s on 8 vCPUs (AMD EPYC).", "r²SCAN+rVV10 single points that steer the search in the DFT code, 8 runs (65 atoms): 175 to 637 s each on 16 vCPUs (AMD EPYC, Intel Xeon).", "search for sites and paths on the learned potential PET-MAD-S v1.6.0, corrected to the DFT points so far, 3 runs (65 atoms): 301 to 863 s each on 8 vCPUs (AMD EPYC, Intel Xeon).", "r²SCAN+rVV10 points that settle a minimum, and its search for lower states, in the DFT code, 4 runs (65 atoms): 913 to 1,235 s each on 16 vCPUs (AMD EPYC, Intel Xeon).", "r²SCAN+rVV10 points that settle a saddle, and its search for lower states, in the DFT code, 2 runs (65 atoms): 940 to 1,274 s each on 16 vCPUs (AMD EPYC, Intel Xeon).", "r²SCAN+rVV10 single point of a clean slab, with the search for lower states, in the DFT code (64 atoms): 1,400 s on 16 vCPUs (Intel Xeon).", "r²SCAN+rVV10 states of a free atom in the DFT code (1 atoms): 25 s on 8 vCPUs (AMD EPYC).", "r²SCAN+rVV10 single points for the adatom's vibrations in the DFT code, 2 runs (65 atoms): 228 to 432 s each on 16 vCPUs (AMD EPYC).", "PBEsol relaxation of a bulk metal in the DFT code (1 atoms): 7 s on 8 vCPUs (AMD EPYC).", "PBEsol relaxation of a clean slab, 2 runs (64 atoms): 38 to 457 s each on 16 vCPUs (AMD EPYC).", "PBEsol single point of a clean slab, with the search for lower states, in the DFT code (64 atoms): 176 s on 16 vCPUs (AMD EPYC).", "PBEsol states of a free atom in the DFT code (1 atoms): 10 s on 8 vCPUs (AMD EPYC).", "PBEsol points that settle a minimum, and its search for lower states, in the DFT code (65 atoms): 430 s on 16 vCPUs (Intel Xeon).", "PBEsol points that settle a saddle, and its search for lower states, in the DFT code, 2 runs (65 atoms): 488 to 765 s each on 16 vCPUs (Intel Xeon).", "RPBE relaxation of a bulk metal in the DFT code (1 atoms): 7 s on 8 vCPUs (AMD EPYC).", "RPBE relaxation of a clean slab, 2 runs (64 atoms): 35 to 549 s each on 16 vCPUs (AMD EPYC, Intel Xeon).", "RPBE single point of a clean slab, with the search for lower states, in the DFT code (64 atoms): 246 s on 16 vCPUs (Intel Xeon).", "RPBE states of a free atom in the DFT code (1 atoms): 9 s on 8 vCPUs (AMD EPYC).", "RPBE points that settle a minimum, and its search for lower states, in the DFT code (65 atoms): 465 s on 16 vCPUs (AMD EPYC).", "RPBE points that settle a saddle, and its search for lower states, in the DFT code, 2 runs (65 atoms): 751 to 808 s each on 16 vCPUs (AMD EPYC)."]}